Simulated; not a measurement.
{"formula": "HfMn6Ge6", "space_group": "P6/mmm", "property": "magnetic ground state among collinear orders", "method": {"name": "r²SCAN", "program": "dft", "known_error": "On metals of V to Ni other than oxides and halides in our tests, it told rightly whether a magnet has a net moment or is an antiferromagnet in 82 of 96, made strong magnets' net moments 14% too large on average, and gave moments to 13 of 22 that have no magnetic order. Its competing phases and elements may have used one too. Put on one zero, their energies agreed within 0.13 meV per atom in nine of ten, but about one magnetic run in fifty ended in another state."}, "notes": ["The moments are spins alone, and a site's is that within a sphere whose radius is about 0.4 of its atom's shortest bond.", "A label such as Ge2 counts that element's sites, in the structure's order.", "The values with spin–orbit coupling rest on a further run, with no atom moved and the spins started along c. All the others leave it out.", "r²SCAN can give a metal moments that are too large, or that the real one lacks, and can choose the wrong order."], "caution": "Some of these results are doubtful; see the notes after them.", "values": {"magnetic_order": "antiferromagnetic", "kind_of_order_is_decided_in_this_method": true, "net_moment_μB_per_formula_unit": 0.0, "site_moments_μB": {"Mn": [2.42, -2.42], "Ge2": [0.13, -0.13], "Ge3": [0.15, -0.15]}, "with_spin_orbit": {"sizes_of_spin_moments_μB": {"Mn": 2.43}}, "without_it_on_the_same_k_points": {"sizes_of_spin_moments_μB": {"Mn": 2.43}}, "list_of_orders": [{"order": "the ground state's order (spins opposed in none of the Mn–Mn pairs at 2.55 Å and half at 4.06 Å)", "energy_meV_per_magnetic_atom": -14.6}, {"order": "parallel spins", "energy_meV_per_magnetic_atom": 0}, {"order": "spins opposed in none of the Mn–Mn pairs at 2.55 Å and all at 4.06 Å", "energy_meV_per_magnetic_atom": 47}, {"order": "spins opposed in 1/3 of the Mn–Mn pairs at 2.55 Å and 1/3 at 4.06 Å", "energy_meV_per_magnetic_atom": 117}]}, "structure": {"cell": {"a": 5.092, "c": 8.13}, "sites": [["Hf", "1a", 0, 0, 0], ["Mn", "6i", 0.5, 0, 0.2492], ["Ge", "2c", "1/3", "2/3", 0], ["Ge", "2d", "1/3", "2/3", 0.5], ["Ge", "2e", 0, 0, 0.3387]], "relaxed_in": "r²SCAN", "starting_structure": "a calculated one from the Materials Project"}, "ground_state": {"method": "r²SCAN", "program": "dft", "energy_above_hull_meV_per_atom": 6}, "notes_on_the_results": {"notes": ["By their coarse meshes of k-points, the list's energies can be several meV off.", "Spins are parallel out to 2.55 Å, and opposed in all of the Mn–Mn pairs at 4.05 Å and in none at 4.08 Å. The spins form (001) layers 4.1 Å apart, two up and two down.", "This is the lowest state found from 19 collinear starts. The list's distances and energies, per Mn, are from rougher runs with fewer k-points, on the structure relaxed from parallel spins. With the two compared states relaxed and with the full k-points, this state lies 15.1 meV per Mn below parallel spins. The list leaves out further states, from +50 up."]}}